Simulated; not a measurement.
{"formula": "CrPd12Sn3", "space_group": "P4/mmm", "property": "Bader charges", "method": {"name": "r²SCAN, with Bader's analysis of the density", "program": "our DFT code", "known_error": "In our tests on over 100 crystals, our DFT code's and VASP's mean charges of an element differed by 0.01 e in the median, and by about 0.3 e at most, in perchlorates, where our DFT code's match a calculation with all the electrons."}, "notes": ["A Bader charge is not an oxidation state: in a salt it's usually smaller, and in an alloy it also counts how the atoms share the space.", "Our own script averages the atoms' charges, and gives any maximum of the density on a bond between two like atoms of a non-metal or metalloid to those atoms.", "Electrons between the atoms, as in an electride, count as an atom's unless the density has a maximum there.", "The values leave out spin–orbit coupling.", "The remaining notes are on the crystal's structure and ground state.", "r²SCAN puts the magnetic metals Cr, Fe and Co too low in energy beside many of their compounds, so one that has been made can seem unstable, most of all where that element is among its competing phases.", "r²SCAN can give a metal moments that are too large, or that the real one lacks, and can choose the wrong order."], "structure": {"cell": {"a": 3.989, "c": 15.805}, "sites": [["Cr", "1a", 0, 0, 0], ["Pd", "1c", 0.5, 0.5, 0], ["Pd", "1d", 0.5, 0.5, 0.5], ["Pd", "2h", 0.5, 0.5, 0.2464], ["Pd", "4i", 0, 0.5, 0.1202], ["Pd", "4i", 0, 0.5, 0.3729], ["Sn", "1b", 0, 0, 0.5], ["Sn", "2g", 0, 0, 0.2462]], "relaxed_in": "r²SCAN", "starting_structure": "a calculated one from the Alexandria database"}, "values": {"mean_charges_e": {"Cr": 1.03, "Pd": -0.3, "Sn": 0.88}, "mean_basin_volumes_Å3": {"Cr": 11.0, "Pd": 16.2, "Sn": 15.4}}, "ground_state": {"method": "r²SCAN", "program": "our DFT code", "energy_above_hull_meV_per_atom": 15, "magnetic_order": "antiferromagnetic"}, "run_times": {"this_property": ["Our DFT code, r²SCAN single point with Bader charges (32 atoms, 324 k-points, spin-polarised): 3.0 min on 16 vCPUs (AMD EPYC)."]}}